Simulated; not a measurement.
{"formula": "CsIn2PuBr6", "space_group": "P1", "property": "refractive index and optical absorption", "method": {"name": "r²SCAN+rVV10 by independent particles, moved to HSE06's gap, without excitons, local fields, phonons or spin–orbit coupling", "program": "dft", "known_error": "We have no test on magnets, and in our tests on 54 other crystals with direct gaps over 1.2 eV, it missed the refractive index measured below the gap by 3% on average."}, "notes": ["Spin–orbit coupling, which is left out, splits a partly filled f shell, and may change the gap and this spectrum markedly.", "The onsets share the error of HSE06's gap. We have no test on such magnets, and in our tests on four magnetic dioxides of actinides HSE06 missed the measured gap by 0.3 eV on average.", "Coordinates of k are in the reciprocal axes of the conventional cell.", "The remaining notes are on the crystal's structure and ground state.", "A partly filled 5f shell has several states in r²SCAN, and a calculation can end in one that is up to 0.1 eV per atom above the lowest, with another gap and another ranking of the magnetic orders. An order of the 5f electrons can distort a crystal far more here than it really does: in our tests it strained a cubic one by 3.5%.", "r²SCAN puts the filled 5f levels of plutonium too high and the empty ones too low, so the real gap may be much wider than r²SCAN's, as it was by 1.5 to 2 eV in our tests of three dioxides.", "With spin–orbit coupling a gap in r²SCAN+rVV10 is usually too narrow, so it needn't be nearer the real one than the gap without.", "r²SCAN+rVV10 can choose the wrong magnetic order, or give one to a crystal that really has none."], "caution": "Some of these results are doubtful; see the notes after them.", "values": {"refractive_index_at_long_wavelengths": 1.92, "electronic_permittivity": 3.68, "refractive_index_at_589_nm": 1.98, "refractive_index_at_589_nm_by_polarisation": {"at 9° from b": 1.93, "at 28° from a": 1.99, "nearly perpendicular to the ab plane": 2.0}, "birefringence_at_long_wavelengths": 0.062, "birefringence_at_589_nm": 0.071, "abbe_number": 20, "onset_of_direct_absorption_at_1_per_μm_eV": 2.92, "onset_above_band_gap_eV": 0.19, "onset_of_direct_absorption_at_10_per_μm_eV": 5.06, "direct_absorption_at_589_nm_per_μm": 0, "efficiency_of_an_ideal_solar_cell_0.5_μm_thick_by_direct_absorption_percent": 3.5}, "structure": {"cell": {"a": 7.325, "b": 7.396, "c": 8.649, "alpha": 66.55, "beta": 69.25, "gamma": 61.39}, "sites": [["Cs", "1a", 0, 0, 0], ["In", "1a", 0.286, 0.2655, 0.2074], ["In", "1a", 0.8633, 0.6849, 0.7234], ["Pu", "1a", 0.6087, 0.3555, 0.5168], ["Br", "1a", 0.0372, 0.1137, 0.5638], ["Br", "1a", 0.2414, 0.5963, 0.3628], ["Br", "1a", 0.4898, 0.578, 0.7699], ["Br", "1a", 0.5034, 0.0588, 0.8428], ["Br", "1a", 0.6674, 0.0063, 0.4064], ["Br", "1a", 0.8095, 0.5482, 0.1803]], "relaxed_in": "r²SCAN+rVV10", "starting_structure": "a calculated one from the Alexandria database"}, "ground_state": {"method": "r²SCAN+rVV10", "program": "dft", "energy_above_hull_meV_per_atom": 64, "magnetic_order": "ferromagnetic", "kind_of_order_is_decided_in_this_method": false}, "notes_on_the_results": {"notes": ["Every transition is moved up by 1.73 eV, which makes the least direct gap 2.75 eV, as in HSE06. That is also its band gap, to within 0.02 eV.", "The transition across r²SCAN+rVV10's least direct gap, at the zone-boundary point k = (0.5, 0, 0.5), is forbidden or nearly so: its Kane energy 2|p|²/m is under 0.01 eV. The first transition at that point whose mean Kane energy is 1 eV or more lies 2.52 eV higher.", "Some polarisation reaches 1 per μm at 2.90 eV, but from 3.03 to 3.20 eV none does, and only at 3.33 eV do they all. The first polarisation lies at 27° from a and the last at 18° from b, 81° apart. In between, the strongest absorption falls back to 0.00 per μm, at 3.11 eV.", "Up to 10 eV, the mean ε₂, smoothed by 0.1 eV, has peaks of 0.26 at 3.4 eV, 4.8 at 5.6 eV and 5.0 at 7.6 eV.", "Sunlight (AM1.5G) offers 3.7 mA/cm² above the band gap of 2.73 eV, of which a film 500 nm thick on a mirror, with no reflection at its front, absorbs 1.6. With only the radiative loss of a perfect absorber with that gap, a film's efficiency would be 3.5%. That is as uncertain as the absorption near the edge.", "The shift exceeds the gap that it corrects, so the strength of the absorption near the edge is uncertain. Where that absorption is strong, the index is uncertain too, even at long wavelengths. In a magnet one shift for all transitions is crude, and those within an ion's own shell, which colour many such crystals, are missing. With Pu, spin–orbit coupling could lower the edge by anything from almost nothing to about 1.2 eV, and no value from this spectrum is corrected for that. If p, d or f levels of Pu form a band edge, spin–orbit coupling mixes them, which can brighten a weak or forbidden transition, though not one that parity forbids, and can shrink the spread between polarisations. r²SCAN+rVV10 misplaces the f levels of Pu, so the transitions from or to them are unreliable.", "A weaker band lies below the main absorption, and the onset at 1 per μm may be either's.", "The remaining notes are on the crystal's structure and ground state.", "The crystal's relaxation began in space group R3 with 10 atoms in the primitive cell, and didn't keep that symmetry.", "The ground state's moments on plutonium are the spins alone, without the orbital moments that spin–orbit coupling brings. The real moments on plutonium, and their order, may be quite different, or they may vanish.", "The magnetic order is undecided, since the lowest states are too close to rank with confidence."]}, "run_times": {"this_property": ["HSE06 single point with band energies, 2 runs (10 atoms, 3×3×3 k-mesh, bands at 9 k-points, spin-polarised): 13 to 17 min each on 16 vCPUs (Intel Xeon).", "PBEsol+U single point, 2 runs (10 atoms, 8 k-points, spin-polarised): 15 to 37 s each on 4 vCPUs (Intel Xeon).", "PBEsol+U search for the lowest filling of the orbitals (10 atoms, 8 k-points, spin-polarised, light settings): 63 s on 4 vCPUs (Intel Xeon).", "r²SCAN+rVV10 single point with independent-particle optics, 2 runs (10 atoms, 100 k-points, spin-polarised): 4.9 min (1 k-point for the optics, 30 empty bands) and 15 min (75 empty bands, k·p interpolation between the k-points) on 16 vCPUs (Intel Xeon).", "Together these used 13 vCPU-hours."]}}